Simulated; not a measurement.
{"formula": "Ba2CrO4", "space_group": "Pnma", "property": "refractive index and optical absorption", "method": {"name": "r²SCAN+U by independent particles, moved to HSE06's gap, without excitons, local fields, phonons or spin–orbit coupling", "program": "dft", "known_error": "We have no test on magnets, and in our tests on 54 other crystals with direct gaps over 1.2 eV, it missed the refractive index measured below the gap by 3% on average."}, "notes": ["In a magnet one shift for all transitions is crude, and those within an ion's own shell, which colour many such crystals, are missing.", "The onsets share the error of HSE06's gap. In our tests on 44 magnetic insulators of 3d metals, HSE06 missed the measured gap, mostly an edge of absorption, by 0.7 eV on average, and was usually too wide.", "The remaining notes are on the crystal's structure and ground state.", "In our tests on oxides, the gap in r²SCAN with a U missed measured ones by 0.5 eV on average, and was about as often too wide as too narrow.", "r²SCAN+U can choose the wrong magnetic order, or give one to a crystal that really has none."], "caution": "Some of these results are doubtful; see the notes after them.", "values": {"refractive_index_at_long_wavelengths": 1.94, "electronic_permittivity": 3.78, "refractive_index_at_589_nm": 1.99, "refractive_index_at_589_nm_by_polarisation": {"along a": 2.04, "along b": 1.98, "along c": 1.95}, "birefringence_at_long_wavelengths": 0.078, "birefringence_at_589_nm": 0.087, "abbe_number": 26, "onset_of_direct_absorption_at_1_per_μm_eV": 3.52, "onset_above_band_gap_eV": 0.25, "onset_of_direct_absorption_at_10_per_μm_eV": 3.74, "direct_absorption_at_589_nm_per_μm": 0, "efficiency_of_an_ideal_solar_cell_0.5_μm_thick_by_direct_absorption_percent": 1.4}, "structure": {"cell": {"a": 7.637, "b": 5.9, "c": 10.526}, "sites": [["Ba", "4c", 0.0059, 0.25, 0.1961], ["Ba", "4c", 0.3494, 0.25, 0.9262], ["Cr", "4c", 0.2816, 0.25, 0.5783], ["O", "4c", 0.0107, 0.25, 0.9197], ["O", "4c", 0.1888, 0.25, 0.4217], ["O", "8d", 0.1915, 0.0046, 0.648]], "relaxed_in": "r²SCAN+U (U = 1 eV on Cr)", "starting_structure": "a calculated one from the Materials Project"}, "ground_state": {"method": "r²SCAN+U", "program": "dft", "energy_above_hull_meV_per_atom": 0, "magnetic_order": "ferrimagnetic", "kind_of_order_is_decided_in_this_method": false}, "notes_on_the_results": {"notes": ["Every transition is moved up by 1.43 eV, which makes the least direct gap 3.27 eV, as in HSE06. That is also its band gap, to within 0.02 eV.", "The transition across r²SCAN+U's least direct gap, at Γ, is weak: its Kane energy 2|p|²/m is 0.04 eV, as a mean over polarisations (0.00 along a, 0.11 along b and 0.00 along c). No transition at that point up to 3.0 eV higher has a mean Kane energy of 1 eV.", "Some polarisation reaches 1 per μm at 3.40 eV, and at 3.67 eV all of them do, a spread of 0.28 eV. By axis, it is first reached at 3.63 eV along a, 3.40 eV along b and 3.60 eV along c.", "Up to 10 eV, the mean ε₂, smoothed, has peaks of 1.1 at 3.8 eV, 0.29 at 4.9 eV, 5.3 at 7.3 eV and 5.8 at 8.4 eV.", "The order of its spins splits polarisations that the given structure makes alike, so the spread of the onsets is unsure, and the birefringence may owe something to that order.", "The remaining notes are on the crystal's structure and ground state.", "The magnetic order is undecided, since the lowest states are too close to rank with confidence.", "The gap depends on the order: in r²SCAN+U and on the same k-points, another state, with opposed spins and no net moment, has a gap that is 0.08 eV wider."]}, "run_times": {"this_property": ["HSE06 single point with band energies (28 atoms, 18 k-points, bands at 7 k-points, spin-polarised): 3.0 min on 16 vCPUs (AMD EPYC).", "r²SCAN+U single point with independent-particle optics, 2 runs (28 atoms, 80 k-points, spin-polarised): 2.3 min (1 k-point for the optics, 103 empty bands) and 50 min (156 empty bands) on 16 vCPUs (AMD EPYC).", "Together these used 15 vCPU-hours."]}}